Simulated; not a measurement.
{"formula": "SrZn3Ge2", "space_group": "C2/m", "property": "optical response and colour of a metal", "method": {"name": "r²SCAN", "program": "dft", "known_error": "In our tests on 21 metals, its reflectance near 633 nm missed the measured one by 4 percentage points in the median, but by 19 to 28 in copper, TiN and AuAl₂, and in an earlier test by 38 in VN."}, "notes": ["The spectrum is that of independent particles, without local fields or spin–orbit coupling. The free electrons' damping isn't calculated, but taken as 0.1 eV. The transitions between bands are smeared by 0.1 eV, and their lifetimes, which would smooth peaks and dips, are left out.", "A reflectance is a flat surface's at normal incidence, and the colour is that of its mirror reflection in daylight. They and ε are means over polarisations. The film is free-standing and has that mean ε, and the sunlight is AM1.5G. The sphere is far smaller than the wavelength, and a value for a range is a mean over photon energy.", "The lowest plasmon is taken as the first energy at which ε₁ rises through zero with an ε₂ under 2, or under 5 if that zero is sharp. The strongest peak of energy loss can lie far higher. Over 8 eV ε₁ often grazes zero, so the plasmon can be many eV wide, and another zero could have counted. Its energy hasn't been tested against measurement."], "structure": {"cell": {"a": 16.233, "b": 4.157, "c": 7.667, "beta": 113.79}, "sites": [["Sr", "4i", 0.1459, 0, 0.0618], ["Zn", "4i", 0.0447, 0, 0.3924], ["Zn", "4i", 0.3193, 0, 0.5574], ["Zn", "4i", 0.406, 0, 0.3337], ["Ge", "4i", 0.1995, 0, 0.6883], ["Ge", "4i", 0.4849, 0, 0.82]], "relaxed_in": "r²SCAN", "starting_structure": "a calculated one from the Alexandria database"}, "values": {"unscreened_plasma_energy_of_free_electrons_eV": 2.94, "least_unscreened_plasma_energy_over_polarisations_eV": 1.89, "polarisation_of_plasmon_and_onset": "in the direction in which the crystal conducts best", "lowest_plasmon_eV": 13.15, "interband_onset_eV": null, "reflectance_percent": {"450 nm": 58, "550 nm": 56, "633 nm": 54, "650 nm": 53}, "permittivity_at_633_nm": {"ε1": 11, "ε2": 26}, "interband_ε2": {"0.5 eV": 28, "0.75 eV": 34, "1 eV": 29, "1.25 eV": 28, "1.5 eV": 23, "2 eV": 26, "3 eV": 22, "5 eV": 6.6}, "colour_CIELAB": {"L*": 79, "a*": 0, "b*": -2, "C*": 2}, "sunlight_absorbed_by_an_opaque_piece_percent": 44, "daylight_through_a_10_nm_film_percent": 16, "width_of_hyperbolic_range_eV": 0.0, "absorption_of_a_small_sphere_in_water_um2_per_um3": {"400 to 700 nm": 9.5, "700 to 1350 nm": 4.0}, "mean_interband_ε2_from_800_to_2500_nm": 29}, "ground_state": {"method": "r²SCAN", "program": "dft", "energy_above_hull_meV_per_atom": 76, "magnetic_order": "none"}, "notes_on_the_results": {"notes": ["The free electrons' plasma energy is 2.94 eV (3.7 along b, 3.0 at 15° from c and 1.9 at 39° from a). The plasmon is given for light polarised in the direction in which the crystal conducts best. That polarisation's ε₁ first rises through zero at 0.75 eV, but with an ε₂ of 22 that is too damped to count as a plasmon. The lowest zero that is sharp, or has little loss, is the plasmon at 13.15 eV.", "Up to 8 eV, the mean ε₂ of the transitions between bands has local peaks of 34 at 0.8 eV and 28 at 2.2 eV. For light polarised in the direction in which the crystal conducts best, the ε₂ of the transitions between bands is already over 1 at 0.3 eV, the lowest energy that is looked at, so no onset is given. A clear window, in which it stays under 1 just above the plasmon, is looked for only where the plasmon lies under 5 eV.", "At 633 nm, depending on the polarisation, the reflectance runs from 51 to 56%, a contrast of 5 points.", "The absorption of a small sphere of it in water has no strong, clear peak between 0.5 and 5 eV, but rises to 67 μm² per μm³ by 5 eV. The sphere's plasmon needs ε₁ near −3.5 and a small ε₂.", "From 2.29 eV to 3.00 eV, ε₁ is negative for one polarisation and positive for another, and that is the widest of several such stretches. But to count as hyperbolic it has to be larger in size than ε₂ in both, and no such range is 0.05 eV wide. Within that stretch it comes nearest at 2.64 eV, where ε is −2.9 + 25i at 18° from c and 3.5 + 31i along b."]}, "run_times": {"this_property": ["r²SCAN single point with independent-particle optics (12 atoms, 288 k-points, 154 bands, k·p interpolation between the k-points): 74 s on 16 vCPUs (Intel Xeon)."]}}